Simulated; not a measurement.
{"formula": "Rb2NaTlAs2", "space_group": "Ibam", "property": "orbital make-up of the electronic states", "method": {"name": "r²SCAN+rVV10, with Löwdin's projections of the states", "program": "our DFT code", "known_error": "In our tests on 61 crystals, our DFT code and VASP agreed within 0.05 eV on a centre and 1 point on a share nine times in ten, but another choice of orbitals often changes a share by 10 to 60% of itself, and typically moves a centre by 0.1 eV, or by 0.3 for an early metal's d and 0.7 for a metal's p."}, "notes": ["Our DFT code projects the states on free atoms' orbitals, made orthogonal by Löwdin's method, and our own script averages over energy, so counts and shares are approximate.", "A shell's centre is the mean energy of the middle 80% of its filled states, over all its element's atoms, and its marks are the means around their 10% and 90% points. Its count includes its share of the bonds, so a formally empty shell has one too.", "Energies are from the valence-band top, and states are counted down to −17 eV. A shell may have gaps between its marks, so its centre is a mean and needn't be a level. Weight in a distant band can pull a mark far out, and the centre too.", "The shares of the highest filled and the lowest empty state are means over any states that are degenerate with them. Those within 0.3 eV can differ, since a flatter band nearby can outweigh that state.", "The rest of the states lies in shells that aren't named, such as most elements' outer s, or in no orbital, as between the atoms. At the lowest empty state it is so large that the named shells are a poor description. Most metals' empty p shells aren't projected on, so their neighbours' counts and shares take in part of that weight.", "These states are calculated without spin–orbit coupling, which would split Rb 4p and Tl 6p.", "The remaining notes are on the crystal's structure and ground state.", "Without spin–orbit coupling, a narrow gap in r²SCAN+rVV10 of a compound of Sb, Te, Hg or Tl can be too wide as well as too narrow."], "values": {"filled_shells": {"Rb 4p": {"electrons_per_atom": 6.0, "centre_eV": -12.02, "lower_mark_eV": -12.2, "upper_mark_eV": -11.8}, "Tl 6s": {"electrons_per_atom": 1.3, "centre_eV": -6.23, "lower_mark_eV": -10.6, "upper_mark_eV": -5.4}, "Tl 6p": {"electrons_per_atom": 1.8, "centre_eV": null, "lower_mark_eV": null, "upper_mark_eV": -1.2}, "As 4s": {"electrons_per_atom": 1.7, "centre_eV": -9.55, "lower_mark_eV": -11.6, "upper_mark_eV": -6.6}, "As 4p": {"electrons_per_atom": 4.2, "centre_eV": -1.26, "lower_mark_eV": -3.8, "upper_mark_eV": -0.4}}, "shares_within_0.3_eV_of_the_valence_band_top_percent": {"As 4p": 94, "Tl 6p": 1, "the rest": 5}, "shares_within_0.3_eV_of_the_conduction_band_bottom_percent": {"As 4p": 46, "Tl 6s": 26, "As 4s": 2, "Tl 6p": 1, "the rest": 25}, "shares_of_the_highest_filled_state_percent": {"As 4p": 96, "the rest": 4}, "shares_of_the_lowest_empty_state_percent": {"As 4s": 23, "As 4p": 20, "Tl 6s": 5, "the rest": 52}}, "structure": {"cell": {"a": 6.854, "b": 15.815, "c": 6.939}, "sites": [["Rb", "8j", 0.2404, 0.1732, 0], ["Na", "4a", 0, 0, 0.25], ["Tl", "4b", 0.5, 0, 0.25], ["As", "8j", 0.225, 0.4006, 0]], "relaxed_in": "r²SCAN+rVV10", "starting_structure": "a calculated one from the Open Quantum Materials Database"}, "ground_state": {"method": "r²SCAN+rVV10", "program": "our DFT code", "energy_above_hull_meV_per_atom": 0, "magnetic_order": "none"}, "notes_on_the_results": {"notes": ["Part of Tl 6p lies far down, among the s bands, which pull its lower mark down to −10.5 eV, and can pull its centre too, which comes out at −3.95 eV, so neither is given as a value.", "The highest energy at which Rb 4p holds most of the states is −11.90 eV, with no empty range between that and the next filled states."]}, "run_times": {"this_property": ["Our DFT code, r²SCAN+rVV10 single point with density of states (12 atoms, 5×5×5 k-mesh, 9×9×9 k-mesh for the density of states): 53 s on 16 vCPUs (Intel Xeon)."]}}